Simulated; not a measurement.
{"formula": "La6HfO12", "space_group": "R-3", "property": "magnetic ground state among collinear orders", "method": {"name": "r²SCAN", "program": "dft", "known_error": "On oxides and halides that come out as metals without a U in our tests, it told rightly whether a magnet has a net moment or is an antiferromagnet in 25 of 44, and gave moments to 32 of 38 that have no magnetic order. Its competing phases and elements may have used one too. Put on one zero, their energies agreed within 0.13 meV per atom in nine of ten, but about one magnetic run in fifty ended in another state."}, "notes": ["The moments are spins alone, and a site's is that within a sphere whose radius is about 0.4 of its atom's shortest bond.", "A label such as O1 counts that element's sites, in the structure's order.", "The values with spin–orbit coupling rest on a further run, with no atom moved and the spins started along c. All the others leave it out.", "Without a U, r²SCAN can turn an insulating oxide or halide with moments into a metal.", "r²SCAN can give a metal moments that are too large, or that the real one lacks, and can choose the wrong order."], "caution": "Some of these results are doubtful; see the notes after them.", "values": {"magnetic_order": "ferromagnetic", "kind_of_order_is_decided_in_this_method": true, "net_moment_μB_per_formula_unit": 2.0, "magnetisation_T": 0.075, "site_moments_μB": {"O1": 0.29, "O2": 0.05}, "spin_polarisation_at_fermi_level_percent": -99, "whole_band_gap_of_the_insulating_spin_eV": 4.8, "with_spin_orbit": {"sizes_of_spin_moments_μB": {"O": {"from": 0.05, "to": 0.28}}, "net_spin_moment_μB_per_formula_unit": 1.98}, "without_it_on_the_same_k_points": {"sizes_of_spin_moments_μB": {"O": {"from": 0.05, "to": 0.29}}, "net_spin_moment_μB_per_formula_unit": 2.0}, "list_of_orders": [{"order": "parallel spins", "energy_meV_per_magnetic_atom": 0}, {"order": "spins opposed in all of the O1–O1 pairs at 2.91 Å", "energy_meV_per_magnetic_atom": 15.6}, {"order": "spins opposed in 1/3 of the O1–O1 pairs at 2.91 Å", "energy_meV_per_magnetic_atom": 17.8}, {"order": "no moments", "energy_meV_per_magnetic_atom": 43}]}, "structure": {"cell": {"a": 10.412, "c": 9.898}, "sites": [["La", "18f", 0.0568, 0.2631, 0.657], ["Hf", "3a", 0, 0, 0], ["O", "18f", 0.0427, 0.2278, 0.4029], ["O", "18f", 0.0408, 0.1935, 0.8939]], "relaxed_in": "r²SCAN", "starting_structure": "a calculated one from the Alexandria database"}, "ground_state": {"method": "r²SCAN", "program": "dft", "energy_above_hull_meV_per_atom": 96}, "notes_on_the_results": {"notes": ["By their coarse meshes of k-points, the list's energies can be several meV off.", "The polarisation is averaged over about 0.1 eV, and is negative since it favours the minority spin.", "This is the lowest state found from nine collinear starts. The list's distances and energies, per magnetic atom, are from rougher runs with fewer k-points, on the structure relaxed from parallel spins. With the two compared states relaxed and with the full k-points, the best other state lies 13.3 meV per magnetic atom higher. The atoms that count as magnetic here are half of the O.", "The ground state's Fermi level lies about 0.2 eV below a gap of about 4.5 eV, with 2 holes between them for every 19 atoms. It is a half-metal, with its gap in the majority spin."]}}